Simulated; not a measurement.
{"formula": "Nd4Cu2O7", "space_group": "C2/m", "property": "Seebeck coefficient against doping and temperature", "of": {"carriers": "holes"}, "method": {"name": "Boltzmann equation at a constant relaxation time, on HSE06's bands without spin–orbit coupling", "program": "Our DFT code and BoltzTraP2 26.3.1", "known_error": "In our only tests with gaps over 1 eV in r²SCAN, on three oxides and TiCoSb, whose gaps reach 2.2 eV, it fell short of all 14 measured coefficients, typically by a third. Those tests were with spin–orbit coupling. Our tests had bands that were fitted to HSE06's levels at fewer k-points."}, "notes": ["Each mass is that of one parabolic band with as many holes and the same conductivity or Seebeck coefficient.", "While one sign of carrier conducts, the coefficient depends on how the relaxation time changes with energy, and not on its length. The second set of values has scattering in proportion to the density of states, which in doped crystals missed measurements by more, nearly always falling short, and sometimes had the wrong sign.", "Doping only moves the Fermi level in the static crystal's bands, which is crude at 10²¹ per cm³. Phonon drag and polarons are left out, and whether the crystal can be so doped or so heated isn't calculated.", "The remaining notes are on the crystal's structure and ground state.", "Nd is calculated as trivalent, with its 4f electrons held in the core, so their moment and levels are left out. Its PAW file is pslibrary's, regenerated with an added f projector that was set by agreement with VASP.", "r²SCAN binds monovalent Cu in oxides too weakly against divalent Cu and the metal, by about 0.1 eV for each Cu atom in our test against measurement. So it makes Cu₂O unstable against CuO and Cu, though the real one is stable.", "r²SCAN puts Cu's and Ag's filled d levels too high, so such a compound's gap is typically 0.8 to 1.5 eV too narrow, and can close."], "caution": "Some of these results are doubtful; see the notes after them.", "values": {"net_doping_per_cm3": [1e+18, 1e+19, 1e+20, 1e+21], "seebeck_coefficient_microvolt_per_K": {"300 K": [731, 532, 334, 131], "600 K": [768, 570, 371, 166], "900 K": [788, 589, 390, 186]}, "seebeck_coefficient_with_scattering_by_density_of_states_microvolt_per_K": {"300 K": [759, 561, 363, 167], "600 K": [807, 609, 410, 204], "900 K": [824, 626, 427, 221]}, "seebeck_coefficient_by_axis_microvolt_per_K": {"best conducting": {"300 K": [742, 544, 344, 138], "600 K": [775, 576, 377, 171], "900 K": [793, 595, 396, 191]}, "second": {"300 K": [690, 492, 293, 96], "600 K": [737, 539, 340, 140], "900 K": [760, 562, 363, 161]}, "third": {"300 K": [735, 537, 337, 122], "600 K": [748, 549, 349, 136], "900 K": [751, 552, 352, 140]}}, "conductivity_over_relaxation_time_1e18_per_ohm_m_s": {"300 K": [0.0057, 0.057, 0.57, 5.6], "600 K": [0.0055, 0.055, 0.55, 5.5], "900 K": [0.0054, 0.054, 0.54, 5.3]}, "conductivity_over_relaxation_time_by_axis_1e18_per_ohm_m_s": {"best conducting": {"300 K": [0.013, 0.13, 1.3, 14], "600 K": [0.014, 0.14, 1.4, 14], "900 K": [0.014, 0.14, 1.4, 14]}, "second": {"300 K": [0.0036, 0.036, 0.35, 2.7], "600 K": [0.0026, 0.026, 0.26, 2.3], "900 K": [0.0022, 0.022, 0.22, 2.0]}, "third": {"300 K": [0.00048, 0.0048, 0.049, 0.5], "600 K": [0.00044, 0.0044, 0.044, 0.41], "900 K": [0.00037, 0.0037, 0.037, 0.34]}}, "fermi_level_below_the_valence_band_top_eV": {"300 K": [-0.17, -0.11, -0.05, 0.03], "600 K": [-0.37, -0.25, -0.13, 0.01], "900 K": [-0.58, -0.4, -0.22, -0.02]}, "conductivity_mass_in_electron_masses": {"300 K": [4.9, 4.9, 4.9, 5.0], "600 K": [5.1, 5.1, 5.1, 5.2], "900 K": [5.2, 5.2, 5.2, 5.3]}, "seebeck_mass_in_electron_masses": {"300 K": [6.3, 6.3, 6.2, 5.1], "600 K": [4.2, 4.2, 4.1, 3.5], "900 K": [3.3, 3.2, 3.2, 2.8]}, "highest_power_factor_over_relaxation_time_1e10_W_per_m_K2_s": {"300 K": 11, "600 K": 15, "900 K": 18}, "doping_at_that_power_factor_per_cm3": {"300 K": 6e+20, "600 K": 8e+20, "900 K": 1e+21}, "seebeck_coefficient_at_that_power_factor_microvolt_per_K": {"300 K": 179, "600 K": 187, "900 K": 186}, "gap_of_these_bands_eV": 3.21}, "structure": {"cell": {"a": 12.765, "b": 3.772, "c": 8.484, "beta": 109.48}, "sites": [["Nd", "4i", 0.3421, 0, 0.6812], ["Nd", "4i", 0.3573, 0, 0.1667], ["Cu", "2a", 0, 0, 0], ["Cu", "2c", 0, 0, 0.5], ["O", "2b", 0, 0.5, 0], ["O", "4i", 0.0093, 0, 0.292], ["O", "4i", 0.2534, 0, 0.8805], ["O", "4i", 0.2747, 0, 0.3846]], "relaxed_in": "r²SCAN", "starting_structure": "a calculated one from the Materials Project"}, "ground_state": {"method": "r²SCAN", "program": "our DFT code", "energy_above_hull_meV_per_atom": 38, "magnetic_order_without_4f_moments": "none"}, "notes_on_the_results": {"notes": ["HSE06's levels were calculated at every k-point. A rough fit to them, from r²SCAN's bands, served only to choose the first of those k-points.", "The bands have a gap of 3.21 eV, against a gap of 1.94 eV in r²SCAN. The 4f electrons of Nd are held in the core. That leaves out their moments, which would scatter the carriers, and their levels, which may lie in the gap and trap them.", "Within 0.3 eV of their top, the valence bands have maxima at the zone-boundary point k = (0.5, 0.5, −0.5) (one valley). Here k is in the reciprocal axes of the conventional cell. Valleys with a barrier of under 15 meV between them count as one. Where two bands cross, the interpolation can make the crossing look like a valley.", "These bands leave out spin–orbit coupling, which our DFT code can't give with the PAW files that we made to hold 4f in the core. It would change the coefficient wherever it splits or moves a band's edge. In VASP's r²SCAN, the bands have a gap of 1.91 eV with it, and a gap of 1.94 eV without.", "The sums count the calculated bands' states within 1.2 eV of the band edges, with BoltzTraP2's limit on the Fermi function's argument (fd._FD_XMAX) set to 60. For the second set, our script finds the mean squared velocity at each energy in bins of 0.005 meV, on up to eight randomly shifted k-meshes.", "BoltzTraP2 interpolated the bands from 275 k-points that symmetry leaves distinct, and misses further points near the edges by about 1 meV. As a check, the sums were repeated with those further points in the interpolation, with other random shifts. That changes the given tables of Seebeck coefficients and conductivities by 1% or less, with a coefficient's size taken as at least 86 μV/K and at most 500.", "The values without an axis are for grains of all orientations side by side. In so low a symmetry the axes are the conductivity's principal ones, which are found anew at each doping and temperature. It can conduct under 5% as well along the third as it does at best, so the coefficient there is of little use.", "The highest power factor is sought among the dopings of 10¹⁷ to 10²¹ per cm³ that give the coefficient the carriers' own sign, and leave the Fermi level within 0.5 eV of the gap. At 900 K it is still rising at one of those limits."]}, "run_times": {"this_property": ["Our DFT code, r²SCAN single point with band energies, 4 runs (13 atoms, 60 k-points): from 12 s (bands at 12 k-points) to 31 s (bands at 58 k-points) on 4 vCPUs (Intel Xeon), summing to 80 s.", "Our DFT code, r²SCAN single point with band energies (13 atoms, 60 k-points, bands at 193 k-points): 10 s on 16 vCPUs (AMD EPYC).", "Gaussian-process model of a hybrid's correction to the bands, 4 runs: 1 to 2 s each on 4 vCPUs (Intel Xeon), summing to 5 s.", "Our DFT code, HSE06 single point with band energies, 5 runs (13 atoms, 30 k-points, light settings): from 99 s (bands at 20 k-points) to 40 min (bands at 177 k-points) on 16 vCPUs, summing to 70 min.", "BoltzTraP2, band interpolation and Boltzmann transport, 2 runs (13 atoms, 7 bands): 13 s (275 irreducible k-points) and 16 s (315 irreducible k-points) on 4 vCPUs (Intel Xeon).", "BoltzTraP2, band interpolation and search for valleys (13 atoms, 7 bands, 275 irreducible k-points): 3 s on 4 vCPUs (Intel Xeon).", "Together these used 19 vCPU-hours."]}}